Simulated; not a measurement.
{"formula": "N", "space_group": "P4_2/mnm", "property": "electric field gradients and quadrupole couplings", "method": {"name": "r²SCAN+rVV10", "program": "dft", "known_error": "In our tests on 74 crystals, 83 quadrupole couplings of various elements lay typically 10% from the measured ones, and within 25% four times in five, though small ones can be far off."}, "notes": ["The gradients are for atoms at rest. Vzz is the tensor's principal value of largest size. A coupling is the size of eQVzz/h, for the isotope's tabulated quadrupole moment Q (Stone, IAEA, INDC(NDS)-0833, 2021).", "The remaining notes are on the crystal's structure and ground state.", "In a crystal of molecules, the gap in r²SCAN+rVV10 was typically 35 to 45% narrower than by G₀W₀ in our tests."], "structure": {"cell": {"a": 3.963, "c": 5.13}, "sites": [["N", "4f", 0.0975, 0.0975, 0]], "relaxed_in": "r²SCAN+rVV10", "starting_structure": "a calculated one from the Materials Project"}, "values": {"sites": {"N": {"Vzz_1e21_V_per_m2": -11.5, "asymmetry": 0.0, "Vzz_axis": "at right angles to c (towards a neighbouring N)", "isotope": "14N", "quadrupole_coupling_size_MHz": 5.68, "highest_NQR_line_MHz": 4.26}}}, "ground_state": {"method": "r²SCAN+rVV10", "program": "dft", "energy_above_hull_meV_per_atom": 0, "magnetic_order": "none"}, "notes_on_the_results": {"notes": ["Among the atoms of N, Vzz lies along 2 different directions.", "By Löwdin's projections, N's p orbital along the axis of Vzz holds 1.36 electrons, and the two across it 0.98 each on average. These counts move charge from anions to cations, so they compare only between sites with like neighbours, and to about 0.03 electron. In our tests such counts followed large changes of a gradient, but not always those of about 10%."]}, "run_times": {"this_property": ["r²SCAN+rVV10 single point with electric field gradients (4 atoms, 490 k-points): 2 s on 4 vCPUs (AMD EPYC).", "r²SCAN+rVV10 single point (4 atoms, 490 k-points): 7 s on 4 vCPUs (Intel Xeon).", "Together these used 36 vCPU-seconds."]}}